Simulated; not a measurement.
{"step": "Ni(CH2CHCH2)(Cp)* → Ni(CH2CHCH)(Cp)* + H*", "covered_by": "I*, 6 in the cell, or 5.2 a nm²", "abbreviations": {"Cp": "cyclopentadienyl, C5H5"}, "face": "NiSi₂(111)", "about": "Part of a network of reactions for the thermal atomic layer deposition of NiSi2 on itself. The slab was cut from the crystal at rev-vdW-DF2's lattice (a = 5.437 Å), and is 10.9 Å thick, with its lowest 50% of atoms held and Si outermost. In rev-vdW-DF2 it had the lowest surface energy of 18 endings of 9 low-index faces that aren't polar, each in its smallest cell, at chemical potentials midway between those of the film's equilibria with its two neighbouring solids. In rev-vdW-DF2's tests of this slab with Cl, CO and an adatom, a finer k-mesh than the energies' moved an energy of adsorption by up to 0.02 eV (2.5%), a wider cell (where the site was the same) by 0.009 eV (1.1%), and more held layers by 0.01 eV (1.2%), where the percentages are of those energies' mean size.", "method": "Plane-wave PAW DFT in our DFT code. rev-vdW-DF2 made the structures and vibrations, from starts that learned potentials proposed, and r²SCAN+rVV10, optB88-vdW and RPBE are single points on those structures. optB88-vdW is close kin to rev-vdW-DF2, so their agreement shows little. RPBE has no dispersion, so it binds large fragments too weakly, to the slab and to each other. A star marks what is adsorbed. Energies are electronic, with no zero-point energy unless they say so. PET-MAD ran with D3 dispersion. The slab is Ni36Si72, with its lowest 54 atoms held, in a cell of 1.15 nm² by 30 Å, with a dipole correction. Its k-mesh is 2×2 shifted for structures and 3×3 shifted for energies, which are extrapolated from a Gaussian smearing of 0.2 eV. Each energy had a search for lower electronic states. rev-vdW-DF2's also tested for a magnet, and the other methods have spin only where it found one. In a bond or a structure the slab's atoms are marked (s) and the layer's (l), and z is from the slab's highest atom under the layer alone. Atoms count as bonded within 1.22 times the sum of their covalent radii plus 0.1 Å, and hollows of different stacking aren't told apart. Wavenumbers are with the slab held still, so by the reduced mass the stretch of a bond to one of its atoms is too low, by up to about half where that atom is much the lighter. The layer is held still too, so the stretch of a heavy atom's bond to one of its light atoms can be several times too low. The layer's copies are spectators, and whatever the equation names is added to them. Every structure has that same count, which stay whole on the slab but are arranged anew, and its energy is taken against the layer alone, as its own search arranged it, which needn't be the lowest way. What is added can squeeze the spectators into the rest of a small cell, which can cost more than on a wide face at this coverage. Only a metal atom that is added, bare or in a complex, may bond to spectators, and not if one of its ligands is their like. Any other bond to one counts as another species, and so as another step. Whether such a layer would form, or last at a process's temperature, isn't tested here. Each reactant and product is at its lowest found, in a cell of its own with the whole layer. But Ni(CH2CHCH2)(Cp)* was sought by landing the free molecule, so a lower form may lie behind a barrier. A path may pass through such a form, and the values still count from the given one.", "the_layer_alone_in_rev-vdW-DF2": {"copies_by_their_bonds": {"I to 1 Si": 6}}, "search": "The learned potential PET-MAD began 18 scans and 40 guesses with the bonds half made, tried tops in 112 further arrangements of the spectators, and refined the lowest. DFT tried 1 of its lowest paths, and a lower one may exist. Moves between sites, of the spectators too, are taken to be faster than the step.", "known_errors": ["Against 15 barriers of small molecules on Ru, Rh, Ir and NiAl, derived from measurements (three are those of functionals that match molecular beams, one of them RPBE), the mean absolute error was 0.41 eV (46% of the mean size) in rev-vdW-DF2, 0.50 (55%) in r²SCAN+rVV10, 0.35 (39%) in optB88-vdW and 0.16 (18%) in RPBE. On average rev-vdW-DF2 put the 7 from the gas 0.56 eV (77%) too low, the 5 splittings on the surface 0.29 eV (31%) too low and the 3 recombinations 0.28 eV (22%) too high. In rev-vdW-DF2, 29 differences between them of over 0.2 eV (0.87 on average) were 58% off, and 86% had the right sign. So rev-vdW-DF2 missed our pass mark (0.2 eV and 25%, with differences under 50% off and 85% right in sign). RPBE met it. Trends between faces are barely tested. No measured case had a halogen, a precursor or a large ligand, or was on Mo or a silicide.", "In all 26 whole reactions that were checked against tabulated enthalpies (of metal halides, carbonyls and RuO₄), all four methods put the way from the gaseous precursor to the film too far uphill, by a mean 1.6 to 1.9 eV a molecule (47% to 57% of the mean size). Their spread doesn't show this error, and how it's shared among the steps is unknown.", "That check is of clean faces. Among spectators only two values were checked, water's binding among O on Ru and CO's barrier to burning among O on Rh (with 0.44 of a layer, against the measured 0.5), and the mean absolute error was 0.18 eV (20% of the mean size) in rev-vdW-DF2, 0.33 (37%) in r²SCAN+rVV10, 0.18 (21%) in optB88-vdW and 0.27 (30%) in RPBE. These are too few for a pass.", "A lower arrangement may exist. A fragment that is no step's reactant has seldom had such a start.", "Of 161 random states and tops on covered faces, a search twice as long from another seed found one lower by over 0.1 eV for 29 (18%), by 1.12 eV at most, and only a higher one for 25. It found one for 1 of the 2 that had none.", "In 14 random cases with no spin in the narrower cells, VASP's r²SCAN+rVV10 gave the saddles' heights over their two ends within 0.008 eV of this program's on average (1.0% of their mean size), and 0.04 eV at worst."], "outcome": "The top is a saddle that was converged on DFT's forces, with a negative curvature along its mode. DFT relaxations from its two sides gave the structures before and after it. Those could stop at 0.05 eV/Å, so either may be a shelf and no true minimum.", "top_above_the_reactants_eV": {"covered": {"rev-vdW-DF2": 0.87, "r²SCAN+rVV10": 0.78, "optB88-vdW": 0.94, "RPBE": 1.49, "range": "0.71 eV, 70% of their mean size (0.16 eV without RPBE)"}, "clean": {"rev-vdW-DF2": 1.29, "r²SCAN+rVV10": 1.35, "optB88-vdW": 1.36, "RPBE": 1.41}}, "top_above_the_free_molecule_eV": {"covered": {"rev-vdW-DF2": -0.14, "r²SCAN+rVV10": -0.36, "optB88-vdW": -0.25, "RPBE": 1.9, "range": "2.26 eV, 341% of their mean size (0.22 eV without RPBE)", "signs": "differ, but only by RPBE's"}, "clean": {"rev-vdW-DF2": -0.43, "r²SCAN+rVV10": -0.59, "optB88-vdW": -0.48, "RPBE": 0.96}}, "rise_of_the_top_from_the_clean_face_eV": {"rev-vdW-DF2": 0.28, "r²SCAN+rVV10": 0.23, "optB88-vdW": 0.23, "RPBE": 0.93, "range": "0.70 eV, 168% of their mean size (0.05 eV without RPBE)", "signs": "agree"}, "rates": {"about": "By transition-state theory, at kT/h over the highest in free energy of the top and the two sides, with no tunnelling, diffusion or count of equivalent paths. Where two fragments meet, a constant is per site, and is to be multiplied by both coverages. The adsorbate's atoms vibrate harmonically on a rigid slab, with imaginary modes and those under 50 cm⁻¹ raised to that, which understates the entropy of what is loosely bound. They leave out the layer's own vibrations and the entropy of its arrangements. The products apart have no energy here, so no rise to them is counted.", "°C": [200, 300, 400], "forward": {"rev-vdW-DF2_zero_point_change_to_the_top_eV": -0.16, "rev-vdW-DF2_prefactor_over_the_top_at_300_°C_per_s": "2.5e+12", "log10_rate_constant_per_s": {"rev-vdW-DF2": [4.8, 6.2, 7.2], "r²SCAN+rVV10": [5.8, 7.0, 7.8], "optB88-vdW": [4.1, 5.6, 6.6], "RPBE": [-1.8, 0.7, 2.5], "range": [7.6, 6.3, 5.3], "range_without_RPBE": [1.7, 1.4, 1.2]}}, "from_the_gas": {"about": "Of an ideal gas that is trapped at every collision, and then either leaves or takes this step, on 15 sites a nm². It assumes a free way to where the path begins, which may be a ready hole in the layer, so the real chance may be orders of magnitude lower.", "collisions_per_site_and_s_at_10_Pa": [6300.0, 5700.0, 5300.0], "log10_chance_per_collision_if_the_way_in_is_free": {"rev-vdW-DF2": [-3.7, -4.0, -4.1], "r²SCAN+rVV10": [-1.3, -2.0, -2.5], "optB88-vdW": [-2.5, -3.0, -3.3], "RPBE": [-25.4, -21.9, -19.4], "range": [24.1, 19.9, 16.9], "range_without_RPBE": [2.4, 2.0, 1.6]}}}, "in_rev-vdW-DF2": {"apart": {"Ni(CH2CHCH2)(Cp)*": "C to 1 Si; Ni to a spectator's I"}, "along_the_path": {"before": {"eV_against_the_top_on_the_structures_mesh": -0.3, "parting_C2–H4_Å": 1.18, "bonded": "C to 1 Si (×2)"}, "top": {"eV_against_the_top_on_the_structures_mesh": 0.0, "parting_C2–H4_Å": 1.68, "bonded": "C to 1 Si (×2)"}, "after": {"eV_against_the_top_on_the_structures_mesh": -0.47, "parting_C2–H4_Å": 2.73, "bonded": "C to 1 Si (×2); H to 1 Si"}}, "at_the_top": {"bonds_to_the_slab_Å": {"C2–Si(s)": [1.95], "C7–Si(s)": [1.9]}, "own_bonds_Å": {"Ni1–C2": 2.01, "Ni1–H4": 1.5, "Ni1–C5": 1.97, "C2–C5": 1.44, "C5–C7": 1.51, "Ni1–C10": 2.08, "Ni1–C12": 2.08, "C10–C12": 1.42, "Ni1–C14": 2.14, "C12–C14": 1.43, "Ni1–C16": 2.25, "C14–C16": 1.42, "Ni1–C18": 2.18, "C10–C18": 1.44, "C16–C18": 1.42}, "bader_charge_e": -1.0, "bader_charges_e": {"Ni1": 0.52, "C2": -0.68, "C5": -0.08, "C7": -0.66, "C10": -0.12, "C12": -0.12, "C14": -0.11, "C16": -0.08, "C18": -0.09}, "work_function_eV": {"the_layer_alone": 5.11, "with_it": 4.61}, "wavenumbers_cm-1": "744i 55 80 90 102 114 132 166 219 242 260 320 378 435 472 523 560 569 590 631 668 766 798 815 820 822 838 881 885 887 963 994 1007 1042 1046 1112 1117 1136 1196 1235 1244 1329 1332 1335 1363 1405 1422 1843 2895 2930 2958 3022 3127 3136 3143 3148 3168", "to_the_nearest_spectators_Å": ["H15–I(l) 2.81", "H9–I(l) 2.95", "H13–I(l) 3.11"], "structure_Å": "Ni1 0.00 0.00 2.93; C2 -0.73 1.54 1.86; H3 -1.54 1.89 2.51; H4 -0.80 -0.14 1.68; C5 0.59 1.80 2.39; H6 0.56 2.39 3.31; C7 1.97 1.87 1.78; H8 2.45 2.81 2.12; H9 2.61 1.05 2.17; C10 1.29 -0.38 4.53; H11 2.33 -0.07 4.52; C12 0.76 -1.60 4.03; H13 1.31 -2.42 3.56; C14 -0.66 -1.57 4.24; H15 -1.35 -2.35 3.94; C16 -1.00 -0.37 4.91; H17 -2.00 -0.05 5.19; C18 0.19 0.38 5.07; H19 0.27 1.37 5.51; Si(s) -1.35 1.72 0.02; Si(s) 2.26 1.81 -0.10; I(l) -1.50 -4.74 2.46; I(l) 3.99 -1.55 2.40; I(l) 2.41 -5.14 2.53"}}, "notes": ["Ni(CH2CHCH2)(Cp)* is bound differently on the clean face (Ni to 1 Si; C to 1 Si), so the two faces' values are of unlike states.", "The two faces' tops are bound in unlike ways, so their difference includes a change of path.", "In RPBE the reactant lies above the free molecule at this structure, so barriers and rates from that state mean little there."], "doubts": ["The barrier to getting through the layer from the gas has no estimate here, and may be what limits this step."], "run_times": ["a search for a fragment's layers with the learned potential PET-MAD (119 atoms): 1,634 s on 16 vCPUs (AMD EPYC).", "anneals by molecular dynamics, and relaxations with a learned potential, and not DFT (114 atoms): 97 s on one shared H100.", "relaxations with a learned potential, and not DFT (114 atoms): 1 s on one shared H100.", "rev-vdW-DF2 relaxation of a slab in our DFT code, 4 runs (114 atoms): 87 to 103 s each on 16 vCPUs (AMD EPYC).", "rev-vdW-DF2 single point on a slab in our DFT code, with a search for lower electronic states, 4 runs (114 to 133 atoms): 47 to 647 s each on 16 vCPUs (AMD EPYC, Intel Xeon).", "a search for a fragment's poses with the learned potential PET-MAD (127 atoms): 819 s on 16 vCPUs (AMD EPYC).", "a search for a step's saddles with the learned potential PET-MAD, 2 runs (127 to 133 atoms): 2,394 to 5,290 s each on 16 vCPUs (AMD EPYC, Intel Xeon).", "a search for a fragment's poses among spectators with the learned potential PET-MAD (133 atoms): 1,433 s on 16 vCPUs (AMD EPYC).", "rev-vdW-DF2 search for a saddle and its ends in our DFT code, with the learned potential PET-MAD choosing the steps (133 atoms): 1,147 s on 16 vCPUs (AMD EPYC).", "r²SCAN+rVV10 single point on a slab in our DFT code, with a search for lower electronic states, 2 runs (114 to 133 atoms): 243 to 373 s each on 16 vCPUs (AMD EPYC, Intel Xeon).", "optB88-vdW single point on a slab in our DFT code, with a search for lower electronic states, 2 runs (114 to 133 atoms): 95 to 207 s each on 16 vCPUs (AMD EPYC, Intel Xeon).", "RPBE single point on a slab in our DFT code, with a search for lower electronic states, 2 runs (114 to 133 atoms): 72 to 74 s each on 16 vCPUs (AMD EPYC, Intel Xeon).", "rev-vdW-DF2 force constants of an adsorbate by finite differences in our DFT code, 4 runs (133 atoms): 860 to 1,257 s each on 16 vCPUs (Intel Xeon)."]}